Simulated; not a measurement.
{"formula": "Lu2OsB6", "space_group": "Pbam", "property": "relaxed structure and formation energy", "method": {"name": "r²SCAN", "program": "dft", "known_error": "On alloys and other crystals with few anions or none in our tests, it missed measured formation enthalpies by 0.05 eV per atom and volumes by 1.5% on average. Its competing phases and elements may have used any of our builds. Put on one zero, their energies agreed within 0.13 meV per atom in nine of ten, but about one magnetic run in fifty ended in another state."}, "notes": ["A learned potential took the relaxation's first steps, and DFT finished it. No distortion of lower symmetry was looked for, except any that an order of spins or orbitals brings, so the crystal may be unstable against one.", "The values with spin–orbit coupling rest on a further run, with no atom moved. All the others leave it out.", "The hull is built from a list of measured and predicted phases of these elements, in the same method. Most of those were relaxed by a learned potential and then loosely by DFT, which in a few left the potential's cell as it was.", "In our tests the cohesive energies of 22 transition metals missed by 0.4 eV per atom on average, and a compound carries its elements' errors in proportion.", "The states at the Fermi level are averaged over about 0.1 eV.", "A label such as Lu1 counts that element's sites, in the structure's order.", "The formation energy is relative to hcp Lu (ferromagnetic in r²SCAN, unlike the real metal; the moments lower that metal by about 25 meV per Lu atom), hcp Os and α-rhombohedral B.", "Our list of phases has no other structure of this formula, so none was compared."], "values": {"formation_energy_eV_per_atom": -0.773, "energy_above_hull_meV_per_atom": 0, "cohesive_energy_eV_per_atom": 6.77, "band_gap_eV": 0.0, "states_at_fermi_level_per_eV_per_atom": 0.07, "unenhanced_sommerfeld_coefficient_mJ_per_K2_per_mol_of_atoms": 0.17, "density_g_per_cm3": 10.97, "volume_Å3_per_atom": 10.17, "magnetic_order": "none", "formation_energy_with_spin_orbit_eV_per_atom": -0.773, "band_gap_with_spin_orbit_eV": 0.0, "states_at_fermi_level_with_spin_orbit_per_eV_per_atom": 0.07, "dimensions_of_bonding": 3, "is_polar": false, "nearest_neighbours_Å": {"B–B": 1.72, "Os–B": 2.31, "Lu–B": 2.54}, "neighbours": {"Lu1": "12 B at 2.54 to 2.58 Å, 2 Os at 2.82 and 2.83 Å and 6 Lu at 3.04 to 3.58 Å", "Lu2": "14 B at 2.67 to 2.77 Å, 3 Os (1 at 3.04, 1 at 3.05 and 1 at 3.14 Å) and 5 Lu at 3.39 to 3.58 Å", "Os": "10 B at 2.31 to 2.37 Å and 5 Lu at 2.82 to 3.14 Å", "B1, B2, B5 and B6": "3 B at 1.72 to 1.81 Å, 2 Os at 2.31 to 2.35 Å and 4 Lu at 2.56 to 2.77 Å", "B3": "3 B (1 at 1.77, 1 at 1.79 and 1 at 2.04 Å, the nearest two 127° apart) and 6 Lu (4 at 2.56 and 2 at 2.70 Å)", "B4": "3 B (1 at 1.72, 1 at 1.77 and 1 at 1.78 Å), 2 Os at 2.37 Å and 4 Lu (2 at 2.54 and 2 at 2.71 Å)"}, "shortest_distances_of_other_pairs_Å": {"Os–Os": 3.58}, "lowest_mixture_of_other_formulas": [{"formula": "LuOsB4", "space_group": "Pbam", "share_of_atoms": 0.667, "formation_energy_eV_per_atom": -0.634, "structure_is_from": "the Materials Project"}, {"formula": "LuB2", "space_group": "P6/mmm", "share_of_atoms": 0.333, "formation_energy_eV_per_atom": -0.769, "structure_is_from": "the Materials Project"}], "energy_above_that_mixture_meV_per_atom": -94}, "structure": {"cell": {"a": 9.006, "b": 11.368, "c": 3.578}, "sites": [["Lu", "4g", 0.0561, 0.1262, 0], ["Lu", "4g", 0.1802, 0.414, 0], ["Os", "4g", 0.1372, 0.6788, 0], ["B", "4h", 0.019, 0.2868, 0.5], ["B", "4h", 0.0531, 0.5662, 0.5], ["B", "4h", 0.1069, 0.9704, 0.5], ["B", "4h", 0.1307, 0.8155, 0.5], ["B", "4h", 0.2084, 0.2342, 0.5], ["B", "4h", 0.2489, 0.5793, 0.5]], "relaxed_in": "r²SCAN", "before_relaxation": {"source": "a calculated one from the Materials Project", "space_group": "Pbam", "cell": {"a": 9.033, "b": 11.4, "c": 3.599}, "sites": [["Lu", "4g", 0.0546, 0.1264, 0], ["Lu", "4g", 0.1794, 0.4139, 0], ["Os", "4g", 0.1387, 0.6787, 0], ["B", "4h", 0.0169, 0.287, 0.5], ["B", "4h", 0.0543, 0.5662, 0.5], ["B", "4h", 0.1084, 0.9698, 0.5], ["B", "4h", 0.1323, 0.815, 0.5], ["B", "4h", 0.2068, 0.2333, 0.5], ["B", "4h", 0.2498, 0.5789, 0.5]]}}, "notes_on_the_results": {"notes": ["The relaxed crystal is itself among the listed phases, one from the Materials Project, and the Materials Project or the COD lists a sample in its space group.", "No lower state came from starting with parallel spins."]}, "run_times": {"relaxation_and_ground_state": ["The learned potential PET-MAD, first guess at the structure, which DFT may not use (36 atoms): 10 s on 4 vCPUs (Intel Xeon).", "r²SCAN single point, 5 runs (36 atoms): from 11 s (80 k-points, light settings) to 32 s (80 k-points, spin-polarised, light settings) on 16 vCPUs (AMD EPYC), summing to 1.8 min.", "r²SCAN relaxation (36 atoms, 108 k-points, 6 steps): 26 s on 16 vCPUs (AMD EPYC).", "r²SCAN single point with band energies (36 atoms, 144 k-points, bands at 137 k-points): 45 s on 16 vCPUs (AMD EPYC).", "r²SCAN single point with density of states (36 atoms, 48 k-points, 384-point k-mesh for the density of states): 28 s on 16 vCPUs (AMD EPYC).", "r²SCAN+SOC single point with density of states (36 atoms, 48 k-points, 384-point k-mesh for the density of states): 97 s on 16 vCPUs (AMD EPYC).", "Together these used 81 vCPU-minutes."]}}